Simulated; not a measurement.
{"formula": "ZnGa4Sn", "space_group": "C2/m", "property": "Mössbauer parameters", "of": {"nucleus": "119Sn"}, "method": {"name": "r²SCAN", "program": "dft", "known_error": "In our tests its isomer shifts missed 27 measured ones by 0.12 mm/s on average, and its splittings were typically a quarter off, and too large for tin(II)."}, "notes": ["The parameters are for atoms at rest. Velocities are for the γ ray of 23.87 keV. The splitting has the sign of eQVzz, for the excited level's tabulated quadrupole moment Q of −132 mb (Stone, IAEA, INDC(NDS)-0833, 2021).", "The isomer shift is against CaSnO₃ or SnO₂, from the density at the nucleus by a straight line that is fitted to the measured shifts of 27 sites. How well it ranks similar crystals hasn't been tested.", "Spin–orbit coupling is left out, which can move the gradients at and beside Sn. In our tests it moved some heavy elements' by next to nothing, and Bi's in Bi₂Se₃ by over half.", "The remaining notes are on the crystal's structure and ground state.", "r²SCAN puts grey tin, the reference for Sn, about 0.1 eV per atom too far below white tin, the metal (against the real difference in Mehl et al., arXiv:2010.07168). So a metal's formation energy can be about 0.1 eV too high for each Sn atom, as our fit to measured intermetallics also finds, with a wide scatter. That changes its energy above the hull only where elemental Sn is a competing phase."], "structure": {"cell": {"a": 14.446, "b": 5.83, "c": 6.119, "beta": 111.55}, "sites": [["Zn", "4i", 0.0515, 0, 0.7334], ["Ga", "4g", 0, 0.2815, 0], ["Ga", "4i", 0.1814, 0, 0.1998], ["Ga", "8j", 0.1138, 0.28, 0.4757], ["Sn", "4i", 0.2662, 0, 0.8401]], "relaxed_in": "r²SCAN", "starting_structure": "a calculated one from the Alexandria database"}, "values": {"sites": {"Sn": {"isomer_shift_mm_per_s": 2.8, "quadrupole_splitting_mm_per_s": -0.26, "Vzz_1e21_V_per_m2": 3.12, "asymmetry": 0.3, "Vzz_axis": "along b"}}}, "ground_state": {"method": "r²SCAN", "program": "dft", "energy_above_hull_meV_per_atom": 147, "magnetic_order": "none"}, "notes_on_the_results": {"notes": ["At Sn, a coarser mesh of k-points changes the quadrupole splitting by 0.03 mm/s.", "By Löwdin's projections, Sn's valence shell holds 1.53 s and 2.21 p electrons, of which the p orbital along the axis of Vzz holds 0.70 electrons, and the two across it 0.76 each on average. These counts move charge from anions to cations, so they compare only between sites with like neighbours, and to about 0.03 electron. In our tests an imbalance of under 0.2 electron followed the gradient poorly. In a few test crystals an s electron was worth about +3.6 mm/s of shift, and a p electron −0.4."]}, "run_times": {"this_property": ["r²SCAN single point with electric field gradients, 2 runs (12 atoms): 16 s (384 k-points) and 19 s (864 k-points) on 16 vCPUs (AMD EPYC).", "r²SCAN single point (12 atoms, 384 k-points): 24 s on 16 vCPUs (AMD EPYC).", "Together these used 16 vCPU-minutes."]}}